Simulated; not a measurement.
{"formula": "Ni6SiTe2", "space_group": "I4mm", "property": "a calculation that gave no result", "of": {"calculation": "magnetocrystalline anisotropy", "settings": {"functional": "r2SCAN", "self-consistent": false}}, "method": {"name": "magnetocrystalline anisotropy, for the crystal as relaxed in r²SCAN", "program": "dft"}, "caution": "The crystal's structure or ground state is in some doubt; see the notes after the results.", "structure": {"cell": {"a": 3.698, "c": 18.568}, "sites": [["Ni", "2a", 0, 0, 0], ["Ni", "2a", 0, 0, 0.3092], ["Ni", "4b", 0, 0.5, 0.0835], ["Ni", "4b", 0, 0.5, 0.4159], ["Si", "2a", 0, 0, 0.499], ["Te", "2a", 0, 0, 0.173], ["Te", "2a", 0, 0, 0.8195]], "relaxed_in": "r²SCAN", "starting_structure": "a calculated one, made by putting other elements into a structure from the Materials Project or the Crystallography Open Database and relaxing it with the learned potential PET-OMat"}, "ground_state": {"method": "r²SCAN", "program": "dft", "energy_above_hull_meV_per_atom": 54, "magnetic_order": "ferromagnetic", "kind_of_order_is_decided_in_this_method": false}, "notes_on_the_results": {"notes": ["The anisotropy is not settled, since in r²SCAN the moments shrink to 0.00 μB or less, from 0.09 in the ground state.", "The remaining notes are on the crystal's structure and ground state.", "The magnetic order is undecided, since the lowest states are too close to rank with confidence. DFT often gives a metal weak moments that the real one lacks, so this one's may not be real."]}, "run_times": {"this_calculation": ["r²SCAN single point with force-theorem magnetic anisotropy, stopped by an error, 5 runs (9 atoms, 288 k-points, spin-polarised): 89 s to 2.7 min each on 16 vCPUs (AMD EPYC), summing to 10 min.", "r²SCAN single point with force-theorem magnetic anisotropy (9 atoms, 288 k-points, spin-polarised): 1.9 min on 16 vCPUs (AMD EPYC).", "Together these used 3.2 vCPU-hours."]}}